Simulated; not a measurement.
{"formula": "NaPuO(AsO4)", "space_group": "C2/c", "property": "magnetic ground state among collinear orders", "method": {"name": "r²SCAN", "program": "dft", "known_error": "On compounds of Ce, Yb and the actinides in our tests, it told rightly whether a magnet has a net moment or is an antiferromagnet in 29 of 41, and gave moments to 30 of 43 that have no magnetic order."}, "notes": ["The moments are spins alone, and a site's is that within a sphere whose radius is about 0.4 of its atom's shortest bond.", "A label such as O1 counts that element's sites, in the structure's order.", "The values with spin–orbit coupling rest on a further run, with no atom moved and the spins started along c. All the others leave it out. A small change in an actinide's spin doesn't show that the coupling matters little.", "A partly filled 5f shell has several states in r²SCAN, and a calculation can end in one that is up to 0.1 eV per atom above the lowest, with another gap and another ranking of the magnetic orders.", "The moments on plutonium are the spins alone, without the orbital moment, which opposes the spin and is usually as large or larger. The real moments on plutonium, and their order, may be quite different, or they may vanish.", "r²SCAN puts the filled 5f levels of plutonium too high and the empty ones too low, so the real gap may be much wider than r²SCAN's, as it was by 1.5 to 2 eV in our tests of three dioxides."], "caution": "Some of these results are doubtful; see the notes after them.", "values": {"magnetic_order": "ferromagnetic", "kind_of_order_is_decided_in_this_method": false, "net_moment_μB_per_formula_unit": 4.0, "magnetisation_T": 0.38, "site_moments_μB": {"Pu": 3.47, "O1": -0.1}, "with_spin_orbit": {"sizes_of_spin_moments_μB": {"Pu": 3.31}, "net_spin_moment_μB_per_formula_unit": 3.85}, "without_it_on_the_same_k_points": {"sizes_of_spin_moments_μB": {"Pu": 3.47}, "net_spin_moment_μB_per_formula_unit": 4.0}, "list_of_orders": [{"order": "parallel spins", "energy_meV_per_magnetic_atom": 0}, {"order": "spins opposed in none of the Pu–Pu pairs at 3.90 Å and half at 5.94 Å", "energy_meV_per_magnetic_atom": 0.3}, {"order": "spins opposed in none of the Pu–Pu pairs at 3.90 Å and all at 5.94 Å", "energy_meV_per_magnetic_atom": 0.3}, {"order": "spins opposed in half of the Pu–Pu pairs at 3.90 Å and 1/4 at 5.94 Å", "energy_meV_per_magnetic_atom": 14.6}, {"order": "spins opposed in all of the Pu–Pu pairs at 3.90 Å and half at 5.94 Å", "energy_meV_per_magnetic_atom": 27}]}, "structure": {"cell": {"a": 7.352, "b": 9.343, "c": 7.797, "beta": 114.34}, "sites": [["Na", "4e", 0, 0.3308, 0.25], ["Pu", "4a", 0, 0, 0], ["As", "4e", 0, 0.6716, 0.25], ["O", "4e", 0, 0.0825, 0.25], ["O", "8f", 0.0982, 0.2238, 0.6321], ["O", "8f", 0.1716, 0.4391, 0.9037]], "relaxed_in": "r²SCAN", "starting_structure": "a calculated one from the Alexandria database"}, "ground_state": {"method": "r²SCAN", "program": "dft", "energy_above_hull_meV_per_atom": 42}, "notes_on_the_results": {"notes": ["By their coarse meshes of k-points, the list's energies can be several meV off.", "The magnetic order is undecided, since the lowest states are too close to rank with confidence. One of them has opposed spins and no net moment, and the values are for another.", "This is the lowest state found from ten collinear starts. The list's distances and energies, per Pu, are from rougher runs with fewer k-points, on the structure relaxed from parallel spins. With the full k-points, and relaxed only where that promised a gain, the best other state lies 0.2 meV per Pu higher. The list leaves out further states, from +14.7 up."]}}